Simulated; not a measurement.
{"property": "XPS core-level shifts at a defect", "host": "hexagonal La₂O₃", "formula": "La2O3", "space_group": "P-3m1", "defect": "an interstitial O", "symbol": "O_i(-2)", "charge": -2, "series": ["Core-level shifts of the host's atoms around native defects in hexagonal La₂O₃"], "method": "Every value is calculated by DFT, and not measured, in the plane-wave PAW program VASP 6.6.1. The cell has 120 sites, on a lattice from r²SCAN in our DFT code, with one mean-value k-point, a cutoff of 410 eV and the PAW files La and O. The start is the lowest state of this charge in an earlier search of many sites, shapes and spins, in r²SCAN and HSE06. Its relaxation is in the meta-GGA r²SCAN, as a closed shell. That state's bonds, charges and core levels are used to choose at most three atoms, within 5.5 Å of the defect. On that structure, r²SCAN, the screened hybrid HSE06 and the GGA PBEsol give each one's binding energy as the difference of two total energies (ΔSCF), without and with a whole core hole. Its electron leaves the cell, the valence electrons relax, and the atoms and the other core electrons are held. The hole has no spin, and there is no spin–orbit coupling. Such an energy holds a constant of the PAW file, so only its shift is given, from a reference in the same supercell. Our own code aligns each cell with the perfect one by its far atoms' core levels, and takes out the potential of a charged defect's images, as Kumagai and Oba's point charges (Phys. Rev. B 89, 195205) in the crystal's calculated static permittivity. Bader charges are from critic2, with the smooth valence density summed in the whole density's basins, so they can differ from all-electron ones. The warm-ups start from neutral atoms' density, which in a charged cell draws a harmless warning from VASP's mixer (BRMIX).", "definitions": "A positive shift is to a higher binding energy. It's that between two peaks of one sample, with one Fermi level, in the limit of few defects. A defect that moves the Fermi level also moves all the peaks together, which isn't counted. A charged defect's own potential is counted, with no screening by free carriers or by a nearby defect of the other sign. The initial-state part is from the Kohn–Sham core level in the ground state, and the screening part is the rest, which is negative where the electrons screen the hole better than at the reference. The final state is the one that an SCF with a closed shell reached, and there are no satellites, widths or intensities. Few atoms lie beside a dilute defect, so a shift doesn't show that its peak could be seen. A small v is a vacancy.", "lab_check": "This method missed its lab check, whose mark was a mean miss of 25%. On 36 shifts of a host's atom with one or two known bonds changed, r²SCAN's mean miss was 0.63 eV, or 56% of the measured shifts' mean size (59% in HSE06 and 52% in PBEsol). Of the 34 that were measured at 0.3 eV or more, it gave 33 the right sign and 1 almost no shift, but it gave the smaller shift of Si–H in silicon the wrong sign. All are lines of O, C, Si, Ge or As, so no metal's line was checked, and none was measured at a lone defect in a bulk crystal. They are of the same bond at a surface, at an interface or in a film, where its strain, screening and charge differ. Our shift was too large in 13 of the 14 where our defect was charged (mostly O–H), and too small in 15 of the 22 where it was neutral. On 6 shifts between two forms of a guest, mostly in heavily doped or implanted samples, r²SCAN's mean miss was 2.55 eV (89%), with every sign right. Most of that miss is from two shifts in SiO₂ between forms of opposite charge, which it made about 2.5 times too large.", "known_error": "In our tests in r²SCAN, a cell about twice as large moved 35 shifts at 16 charged defects by a mean 0.02 eV (1.5% of their mean size) and at most 0.08, and 12 shifts at 6 neutral ones by a mean 0.04 eV (6%) and at most 0.15, at a deep defect in silicon. A cutoff of 600 eV with harder PAW files for the light elements moved 20 shifts by a mean 0.01 eV (0.7%). Like atoms' core levels in the perfect cells differ by up to 0.04 eV, and mostly by under 0.01, so a shift of under 0.1 eV means little. Searching 61 defects again, with three times the random moves, found a lower state at 7 of their 183 stable charges (4%).", "notes": ["A list of an atom's neighbours stops at twelve or fourteen, and may skip mere contacts, so more atoms can lie within its range of lengths."], "lines": [{"line": "O 1s", "atom": "O1", "which": "part of the defect itself, on no site of O's own or sharing one", "neighbours_in_r²SCAN": "6 La at 2.58 to 2.60 Å and 8 O at 2.65 to 3.07 Å", "Bader_charge_in_r²SCAN_e": -1.34, "against": "the mean line of O's sites in the perfect crystal", "shift_eV": {"r²SCAN": -1.27, "HSE06": -1.3, "PBEsol": -1.15}, "agreement_between_methods": "The three methods agree on the sign. They span 0.15 eV, or 12% of their mean size.", "parts_in_r²SCAN_eV": {"initial_state": -1.23, "screening": -0.04}, "alignment_and_images_included_in_r²SCAN_eV": -0.15, "reference_sites_in_r²SCAN": [{"share": 0.33, "neighbours": "6 La at 2.73 Å", "Bader_charge_e": -1.44, "shift_from_the_mean_eV": -0.26}, {"share": 0.67, "neighbours": "4 La at 2.37 to 2.45 Å", "Bader_charge_e": -1.36, "shift_from_the_mean_eV": 0.13}]}], "structure_in_r²SCAN": {"shape": "One O lies between the sites, with 6 La at 2.58 to 2.60 Å and 6 O at 2.65 Å.", "largest_force_eV_per_Å": 0.02, "triplet_above_the_closed_shell_at_this_structure_and_k_point_eV": 4.08, "nearest_and_most_shifted_atoms": {"columns": "atom, x, y and z (Å from the defect's middle), Bader charge (e), and initial-state shift (eV; La 3d and O 1s) from its own site in the perfect crystal, or for one of the defect's own atoms from its reference", "rows": ["O1 0.000 0.000 0.000 -1.34 -1.23", "La2 -1.854 1.069 1.445 +2.08 -0.09", "La3 -1.855 -1.067 -1.447 +2.08 -0.08", "La4 1.858 1.069 1.445 +2.08 -0.09", "La5 1.859 -1.067 -1.448 +2.08 -0.09", "La6 0.003 -2.154 1.443 +2.08 -0.10", "La7 0.002 2.158 -1.446 +2.08 -0.10", "O8 -2.119 -1.229 1.001 -1.35 -0.22", "O9 -2.118 1.232 -1.001 -1.35 -0.22", "O10 2.123 -1.229 0.996 -1.35 -0.23", "O11 0.002 -2.448 -1.010 -1.35 -0.23", "O12 2.122 1.231 -0.999 -1.35 -0.22", "O13 0.003 2.451 1.005 -1.35 -0.23", "O14 0.004 -0.011 3.072 -1.44 -0.10", "O15 0.004 0.014 -3.074 -1.44 -0.10", "O16 -3.913 -2.262 -0.914 -1.38 -0.22", "O17 0.002 4.528 -0.908 -1.37 -0.24", "La18 -4.022 -2.318 1.580 +2.06 -0.38", "La19 -4.021 2.319 -1.582 +2.06 -0.38", "La20 4.024 -2.318 1.579 +2.06 -0.37", "La21 4.024 2.318 -1.581 +2.06 -0.38", "La22 0.001 -4.643 -1.584 +2.07 -0.40", "La23 0.001 4.645 1.582 +2.07 -0.41"]}, "primitive_cell_Å": ["3.9352 0.0000 0.0000", "-1.9676 3.4080 0.0000", "0.0000 0.0000 6.1270"], "supercell_matrix": [[2, 4, 0], [2, -2, 0], [-1, -2, -2]], "nearest_image_Å": 13.6}, "run_times": ["r²SCAN relaxation in VASP, with core levels and a triplet's single point (121 atoms): 1,605 s on 16 vCPUs (AMD EPYC).", "r²SCAN relaxation of the perfect cell in VASP, with core levels (120 atoms): 1,021 s on 16 vCPUs (AMD EPYC).", "r²SCAN single point in VASP, and its Bader charges in critic2, 2 runs (120 to 121 atoms): 481 to 682 s each on 16 vCPUs (AMD EPYC).", "r²SCAN single points without a core hole and with each, in VASP, from a semilocal warm-up, 2 runs (120 to 121 atoms): 896 to 2,306 s each on 16 vCPUs (AMD EPYC).", "HSE06 single point without a core hole, in VASP, from a semilocal warm-up, 2 runs (120 to 121 atoms): 1,436 to 1,659 s each on 16 vCPUs (AMD EPYC, Intel Xeon).", "HSE06 single point with a core hole, in VASP, from a semilocal warm-up, 3 runs (120 to 121 atoms): 1,027 to 1,683 s each on 16 vCPUs (AMD EPYC, Intel Xeon).", "PBEsol single points without a core hole and with each, in VASP, from a semilocal warm-up, 2 runs (120 to 121 atoms): 478 to 1,007 s each on 16 vCPUs (AMD EPYC).", "PBEsol single point without a core hole, in VASP, from a semilocal warm-up (120 atoms): 292 s on 16 vCPUs (AMD EPYC)."]}